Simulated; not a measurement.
{"formula": "Sm2ReC2", "space_group": "Pnma", "property": "relaxed structure and formation energy", "method": {"name": "r²SCAN", "program": "our DFT code", "known_error": "On compounds of trivalent lanthanides with 4f in the core in our tests, it missed measured volumes by 1.5% and five formation enthalpies by 0.1 eV per atom on average. Its competing phases and elements may have used any of our builds. Put on one zero, their energies agreed within 0.13 meV per atom in nine of ten, but about one magnetic run in fifty ended in another state."}, "notes": ["A learned potential took the relaxation's first steps, and DFT finished it. No distortion of lower symmetry was looked for, except any that an order of spins or orbitals brings, so the crystal may be unstable against one.", "The values with spin–orbit coupling rest on a further run, with no atom moved. All the others leave it out. In our tests on six compounds, our DFT code and VASP differed by 0.01 eV per atom on average in the coupling's effect on the formation energy. The coupling's change in the states at the Fermi level is from a coarse mesh of k-points, which in our tests left it up to 0.06 per eV per atom off.", "The hull is built from a list of measured and predicted phases of these elements, in the same method. Most of those were relaxed by a learned potential and then loosely by DFT, which in a few left the potential's cell as it was.", "The states at the Fermi level are averaged over about 0.1 eV.", "A label such as Sm1 counts that element's sites, in the structure's order.", "Our list of phases has no other structure of this formula, so none was compared.", "Sm is calculated as trivalent, with its 4f electrons held in the core, so their moment and levels are left out. Its PAW file is pslibrary's, regenerated with an added f projector that was set by agreement with VASP.", "Its values with spin–orbit coupling are our DFT code's without it, plus the changes that VASP finds in r²SCAN, since our DFT code can't add it with our PAW files that hold 4f electrons in the core."], "values": {"formation_energy_eV_per_atom": -0.468, "energy_above_hull_meV_per_atom": 0, "band_gap_eV": 0.0, "states_at_fermi_level_per_eV_per_atom": 0.37, "unenhanced_sommerfeld_coefficient_mJ_per_K2_per_mol_of_atoms": 0.86, "density_g_per_cm3": 9.64, "volume_Å3_per_atom": 17.6, "magnetic_order_without_4f_moments": "none", "formation_energy_with_spin_orbit_eV_per_atom": -0.453, "band_gap_with_spin_orbit_eV": 0.0, "states_at_fermi_level_with_spin_orbit_per_eV_per_atom": 0.35, "dimensions_of_bonding": 3, "is_polar": false, "nearest_neighbours_Å": {"Re–C": 1.9, "Sm–C": 2.55}, "neighbours": {"Sm1": "4 C (1 at 2.59, 2 at 2.65 and 1 at 2.86 Å), 5 Re (2 at 3.22, 2 at 3.42 and 1 at 3.80 Å) and 8 Sm at 3.40 to 3.80 Å", "Sm2": "5 C (1 at 2.55, 3 at 2.63 and 1 at 2.64 Å), 5 Re at 3.11 to 3.71 Å and 8 Sm at 3.52 to 3.80 Å", "Re": "3 C (1 at 1.90, 1 at 1.96 and 1 at 2.04 Å) and 8 Sm at 3.11 to 3.42 Å [distorted ReC₃ trigonal plane]", "C1": "1 Re at 1.90 Å and 5 Sm (1 at 2.59, 3 at 2.63 and 1 at 2.86 Å)", "C2": "2 Re at 1.96 and 2.04 Å (173° apart) and 4 Sm (1 at 2.55, 1 at 2.64 and 2 at 2.65 Å)"}, "shortest_distances_of_other_pairs_Å": {"Re–Re": 3.99}, "lowest_mixture_of_other_formulas": [{"formula": "Sm3ReC3", "space_group": "Cmcm", "share_of_atoms": 0.933, "formation_energy_eV_per_atom": -0.44, "structure_is_from": "Alexandria"}, {"formula": "Re", "share_of_atoms": 0.067}], "energy_above_that_mixture_meV_per_atom": -57}, "structure": {"cell": {"a": 6.644, "b": 5.262, "c": 10.067}, "sites": [["Sm", "4c", 0.0283, 0.25, 0.2138], ["Sm", "4c", 0.1855, 0.25, 0.5526], ["Re", "4c", 0.2276, 0.25, 0.8599], ["C", "4c", 0.3147, 0.25, 0.04], ["C", "4c", 0.4621, 0.25, 0.7414]], "relaxed_in": "r²SCAN", "before_relaxation": {"source": "a calculated one from the Materials Project", "space_group": "Pnma", "cell": {"a": 6.652, "b": 5.269, "c": 10.077}, "sites": [["Sm", "4c", 0.0283, 0.25, 0.2138], ["Sm", "4c", 0.1857, 0.25, 0.5526], ["Re", "4c", 0.2276, 0.25, 0.86], ["C", "4c", 0.3151, 0.25, 0.0405], ["C", "4c", 0.4622, 0.25, 0.7416]]}}, "notes_on_the_results": {"notes": ["Through its 4 C, Sm1 shares edges with 4 Sm, and corners with 6 Sm (Sm–C–Sm 77 to 168°) and 6 Re. Through its 5 C, Sm2 shares edges with 6 Sm and 2 Re, and corners with 6 Sm (Sm–C–Sm 81 to 174°) and 3 Re. Through its 3 C, Re shares edges with 2 Sm, and corners with 9 Sm and 2 Re (Re–C–Re 173°).", "The formation energy is relative to rhombohedral Sm (with weak antiferromagnetic 5d moments in r²SCAN; another order or stacking of that metal may lie slightly lower), hcp Re and graphite.", "The relaxed crystal is itself among the listed phases, one from the Materials Project, and the Materials Project or the COD lists a sample in its space group.", "Formation energies here have false steps from one lanthanide to the next. The energy above the hull mostly cancels these steps. These calculations overstate the lanthanides' contraction.", "No lower state came from starting with parallel spins.", "In r²SCAN the crystal came out without moments, but a metal with much Sm can have a lower state with weak 5d moments, as the element has. Its formation energy, and any height above the hull, would then be slightly too high."]}, "run_times": {"relaxation_and_ground_state": ["The learned potential PET-OMat, first guess at the structure, which DFT may not use (20 atoms): 12 s on 4 vCPUs (AMD EPYC).", "Our DFT code, r²SCAN single point, 2 runs (20 atoms): 18 s (108 k-points, light settings) and 42 s (36 k-points, spin-polarised) on 4 vCPUs (AMD EPYC).", "Our DFT code, r²SCAN single point, 3 runs (20 atoms): from 15 s (108 k-points, spin-polarised, light settings) to 22 s (240 k-points) on 16 vCPUs (AMD EPYC), summing to 54 s.", "Our DFT code, r²SCAN relaxation (20 atoms, 108 k-points, 6 steps): 17 s on 16 vCPUs (AMD EPYC).", "Our DFT code, r²SCAN single point with band energies (20 atoms, 120 k-points, bands at 137 k-points): 26 s on 16 vCPUs (AMD EPYC)."]}}